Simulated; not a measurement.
{"formula": "Zr3Ir2PdZnAl2", "space_group": "Amm2", "property": "Bader charges", "method": {"name": "r²SCAN, with Bader's analysis of the density", "program": "our DFT code", "known_error": "In our tests on over 100 crystals, our DFT code's and VASP's mean charges of an element differed by 0.01 e in the median, and by about 0.3 e at most, in perchlorates, where our DFT code's match a calculation with all the electrons."}, "notes": ["A Bader charge is not an oxidation state: in a salt it's usually smaller, and in an alloy it also counts how the atoms share the space.", "Our own script averages the atoms' charges, and gives any maximum of the density on a bond between two like atoms of a non-metal or metalloid to those atoms.", "Electrons between the atoms, as in an electride, count as an atom's unless the density has a maximum there.", "The values leave out spin–orbit coupling."], "structure": {"cell": {"a": 3.444, "b": 12.423, "c": 7.266}, "sites": [["Zr", "2a", 0, 0, 0], ["Zr", "4d", 0, 0.2013, 0.3797], ["Ir", "4e", 0.5, 0.1701, 0.0813], ["Pd", "2a", 0, 0, 0.5891], ["Zn", "2b", 0.5, 0, 0.3193], ["Al", "4e", 0.5, 0.1291, 0.7182]], "relaxed_in": "r²SCAN", "starting_structure": "a calculated one from the Open Quantum Materials Database"}, "values": {"mean_charges_e": {"Zr": 1.67, "Ir": -2.69, "Pd": -2.41, "Zn": -0.12, "Al": 1.45}, "mean_basin_volumes_Å3": {"Zr": 13.6, "Ir": 27.7, "Pd": 26.1, "Zn": 15.1, "Al": 9.1}}, "ground_state": {"method": "r²SCAN", "program": "our DFT code", "energy_above_hull_meV_per_atom": 7, "magnetic_order": "none"}, "run_times": {"this_property": ["Our DFT code, r²SCAN single point with Bader charges (9 atoms, 576 k-points): 57 s on 4 vCPUs (AMD EPYC)."]}}